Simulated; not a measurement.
{"formula": "CuGe2Se4", "space_group": "P-42m", "property": "electric field gradients and quadrupole couplings", "method": {"name": "r²SCAN+rVV10", "program": "dft", "known_error": "In our tests on 74 crystals, 83 quadrupole couplings of various elements lay typically 10% from the measured ones, and within 25% four times in five, though small ones can be far off."}, "notes": ["The gradients are for atoms at rest. Vzz is the tensor's principal value of largest size. A coupling is the size of eQVzz/h, for the isotope's tabulated quadrupole moment Q (Stone, IAEA, INDC(NDS)-0833, 2021)."], "caution": "Some of these results are doubtful; see the notes after them.", "values": {"sites": {"Cu": {"Vzz_1e21_V_per_m2": -1.91, "asymmetry": 0.0, "Vzz_axis": "along c", "isotope": "63Cu", "quadrupole_coupling_size_MHz": 10.1, "highest_NQR_line_MHz": 5.07}, "Ge": {"Vzz_1e21_V_per_m2": -0.83, "asymmetry": 0.09, "isotope": "73Ge", "quadrupole_coupling_size_MHz": 3.93, "highest_NQR_line_MHz": 0.655}, "Se": {"Vzz_1e21_V_per_m2": -31.9, "asymmetry": 0.82}}}, "structure": {"cell": {"a": 5.574, "c": 5.374}, "sites": [["Cu", "1a", 0, 0, 0], ["Ge", "2f", 0.5, 0, 0.5], ["Se", "4n", 0.2613, 0.2613, 0.2266]], "relaxed_in": "r²SCAN+rVV10", "starting_structure": "a calculated one from the Alexandria database"}, "ground_state": {"method": "r²SCAN+rVV10", "program": "dft", "energy_above_hull_meV_per_atom": 88, "magnetic_order": "none"}, "notes_on_the_results": {"notes": ["By Löwdin's projections, Cu's d orbitals hold 9.77 electrons, and dxy + dx²−y² − (dxz + dyz)/2 − dz² is −0.05, with z along the axis of Vzz. These counts move charge from anions to cations, so they compare only between sites with like neighbours, and to about 0.03 electron. A positive imbalance makes Vzz more positive, but uneven p orbitals, which aren't counted, often outweigh it.", "At Ge and Se, a coarser mesh of k-points may change the gradient by up to a quarter, or by 0.04 × 10²¹ V/m² where it is small.", "Where the asymmetry is near 1, Vzz's sign and axis say little."]}, "run_times": {"this_property": ["r²SCAN+rVV10 single point with electric field gradients, 2 runs (7 atoms): 15 s (1,134 k-points) and 20 s (2,420 k-points) on 16 vCPUs (AMD EPYC).", "r²SCAN+rVV10 single point (7 atoms, 588 k-points): 38 s on 4 vCPUs (Intel Xeon).", "Together these used 12 vCPU-minutes."]}}